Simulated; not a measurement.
{"formula": "YBi2S4Cl", "space_group": "C2/m", "property": "effective masses", "method": {"name": "r²SCAN+rVV10 without spin–orbit coupling or phonons, as the bare bands' conductivity masses, averaged over each edge's carriers at 300 K", "program": "The DFT code and BoltzTraP2 26.3.1", "known_error": "Without spin–orbit coupling, masses in compounds of Tl, Pb, Bi, Po or At can be far off, and in our tests on two lead chalcogenides were about four times the measured ones or more."}, "notes": ["By the lengths of its bonds it only just counts as layered, so the mass within its layers needn't be that of separate sheets.", "A carrier's mass is the harmonic mean over directions.", "The distance to the next band is the least at one k-point, among the states within 0.1 eV of the edge.", "Spin–orbit coupling on its heavy atoms can change the masses markedly.", "Coordinates of k are in the reciprocal axes of the conventional cell.", "The remaining notes are on the crystal's structure and ground state.", "Without spin–orbit coupling, the gap in r²SCAN+rVV10 of a compound of Pb, Bi or Po can be far wider than the real one, as it is in PbTe and Bi₂Te₃.", "With spin–orbit coupling a gap in r²SCAN+rVV10 is usually too narrow, so it needn't be nearer the real one than the gap without."], "values": {"electron_mass_mₑ": 0.29, "electron_masses_by_direction_mₑ": {"along b": 0.21, "at 17° from [101]": 0.27, "at 8° from [10−1]": 0.54}, "electron_mass_within_layers_mₑ": 0.24, "electron_density_of_states_mass_mₑ": 0.3, "effective_density_of_conduction_states_at_300_K_per_cm3": 4.1e+18, "conduction_bottom_at": "zone-boundary point k = (1, 0, 0)", "distance_to_the_next_conduction_band_eV": 0.69, "hole_mass_mₑ": 1.0, "hole_masses_by_direction_mₑ": {"at 14° from the normal to the bc plane": 0.71, "along b": 0.89, "at 14° from c": 2.7}, "hole_mass_within_layers_mₑ": 0.79, "hole_density_of_states_mass_mₑ": 1.1, "effective_density_of_valence_states_at_300_K_per_cm3": 3e+19, "valence_top_at": "Γ", "distance_to_the_next_valence_band_eV": 0.07}, "structure": {"cell": {"a": 12.701, "b": 3.965, "c": 8.414, "beta": 114.09}, "sites": [["Y", "2a", 0, 0, 0], ["Bi", "4i", 0.2065, 0, 0.7189], ["S", "4i", 0.1669, 0, 0.3282], ["S", "4i", 0.3713, 0, 0.0549], ["Cl", "2d", 0, 0.5, 0.5]], "relaxed_in": "r²SCAN+rVV10", "starting_structure": "a calculated one from the Open Quantum Materials Database"}, "ground_state": {"method": "r²SCAN+rVV10", "program": "dft", "energy_above_hull_meV_per_atom": 43, "magnetic_order": "none"}, "run_times": {"this_property": ["r²SCAN+rVV10 single point with band energies, 5 runs (8 atoms, 60 k-points): from 6 s (bands at 86 k-points) to 13 s (bands at 257 k-points) on 16 vCPUs (Intel Xeon), summing to 47 s.", "BoltzTraP2, band interpolation and Boltzmann transport (8 atoms, 5 bands, 605 irreducible k-points): 6 s on 4 vCPUs (Intel Xeon).", "Together these used 13 vCPU-minutes."]}}